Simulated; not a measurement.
{"material": "I4/mmm La₂BiO₂(103) on Fm-3m HfN(100)", "family": "joints between two conductors", "design": {"substrate": "HfN", "film": "La2BiO2", "fit": 1}, "method": "One abrupt interface between two stoichiometric slabs in vacuum, at 0 K, with the film strained to the substrate. Indices are on the axes of each space group's standard setting. Each crystal was relaxed beforehand in r²SCAN+rVV10 in VASP. The learned potential PET-MAD ranked its faces and endings, and with D3 chose the arrangement, and but for magnetic metals and some other magnets set the film's thinning and inner displacements and each slab's far face, which DFT holds as they are. r²SCAN+rVV10 in our DFT code (PAW, 480 eV, dipole correction) relaxed up to 6 Å on each side of the interface, and the same atoms of each slab alone, for up to three pairs of endings. The values are those of the pair with the highest work of separation less the cost of its two cuts, which is the potential's less what the bare slabs gain in DFT.", "check_against_measurements": {"summary": "The works were compared with published values for 30 pairs. The 6 pairs of solid elements, whose values rest on estimated surface energies, were 0.27 J/m² off (root mean square), but the 24 of a metal on a carbide, nitride or boride, mostly measured as liquid drops and then raised by 28% (the median by which the solid metals' calculated surface energies exceed their liquids' measured surface tensions), were 1.3 J/m² too high on average, and their differences hardly beat predicting none (1.15 against 1.26 J/m²). The work functions of 41 faces, nearly all of elements, were 0.31 eV off, and 0.11 eV too low on average. Works between other compounds, and the distance, are unchecked. About a fifth of the library was added after this comparison: most of its magnets, ordered alloys and semimetals, every crystal of over 24 atoms, and those with Pr, Nd or a noble gas.", "properties": {"work of separation": {"bar": "missed, with an error in a change of 1.18 J/m², against a bar of 0.45 and 1.44 for predicting no change", "least_change_taken_as_resolved": "1.45 J/m²"}, "contact potential": {"bar": "missed, with an error in a change of 0.41 eV, against a bar of 0.30 and 0.82 for predicting no change", "least_change_taken_as_resolved": "0.45 eV"}}}, "warnings": ["Nothing tests how far the two crystals would react in time, or whether this interface could be grown. Other faces, endings or oxygen contents can give very different values."], "caution": "Some of these results are doubtful; see the notes after them.", "substrate": {"formula": "HfN", "space_group": "Fm-3m", "lattice_lengths_A": [4.514, 4.514, 4.514], "face": "(100)", "cells_in_the_ending": 1, "outer_planes_before_relaxing": "HfN, HfN at 2.3 Å", "on_the_relaxed_bare_face": "each element's outermost atom lies at a depth of 0.0 Å for N and 0.2 Å for Hf", "bare_work_function_eV": 2.17}, "film": {"formula": "La2BiO2", "space_group": "I4/mmm", "lattice_lengths_A": [4.058, 4.058, 14.129], "face": "(103)", "cells_in_the_ending": 1, "outer_planes_before_relaxing": "O, La₂Bi at 0.8 Å, O at 1.5 Å", "on_the_relaxed_bare_face": "each element's outermost atom lies at a depth of 0.0 Å for O, 0.4 Å for Bi and 0.6 Å for La", "note": "The lattice lengths are the unstrained crystal's, and the bare levels the strained film's.", "bare_work_function_eV": 3.47}, "fit": "3 cells of La₂BiO₂(103) on 12 of HfN(100), with [33-1] along [01-5], in 122.3 Å² and 204 atoms; the film is strained by +4.9% and +2.7% in the plane and −4.3% along its normal", "values": {"work_of_separation_J_per_m2": 1.63, "shortest_distance_across_A": 2.01, "contact_potential_eV": 1.3}, "standard_errors": {}, "definitions": {"work_of_separation_J_per_m2": "The energy to part the interface into two relaxed slabs, with the film still strained.", "shortest_distance_across_A": "The shortest distance between an atom of the substrate and one of the film.", "contact_potential_eV": "The film's work function less the substrate's, on the bare faces that join."}, "search": ["the learned potential PET-MAD, with D3's dispersion, relaxed 32 placings, and has a work of separation of 1.44 J/m² for this one", "HfN ends, before relaxing and in one cell of its face, in HfN, HfN at 2.3 Å", "La₂BiO₂ ends, before relaxing and in one cell of its face, in O, La₂Bi at 0.8 Å, O at 1.5 Å"], "other_endings": [], "bonding": "shortest distance across 2.01 Å (O–Hf, the film's atom first); contacts within 1.17 times their covalent radii and 0.7 Å of both atoms' shortest: O–Hf 2.5 per nm² at 2.01–2.11 Å, La–N 2.5 per nm² at 3.04–3.15 Å, Bi–Hf 4.9 per nm² at 3.17–3.50 Å, La–Hf 4.1 per nm² at 3.53–3.97 Å", "structure": {"cell_A": [[6.384, 9.576, 0.0], [-6.384, 9.576, 0.0], [0.0, 0.0, 38.4]], "symbols": "Hf N Hf N Hf N Hf N Hf N Hf N Hf N Hf N Hf N Hf N Hf N Hf N Hf N Hf N Hf N Hf N Hf N Hf N Hf N Hf N Hf N Hf N Hf N Hf N Hf N Hf N Hf N Hf N Hf N Hf N Hf N Hf N Hf N Hf N Hf N Hf N Hf N Hf N Hf N Hf N Hf N Hf N Hf N Hf N Hf N Hf N Hf N Hf N Hf N Hf N Hf N Hf N Hf N Hf N Hf N Hf N Hf N Hf N Hf N Hf N Hf N Hf N Hf N Hf N Hf N Hf N Hf N Hf N Hf N Hf N Hf N Hf N O La Bi La O O La Bi La O O La Bi La O O La Bi La O O La Bi La O O La Bi La O O La Bi La O O La Bi La O O La Bi La O O La Bi La O O La Bi La O O La Bi La O", "substrate_atoms": 144, "positions_from_the_learned_potential_A": [[-1.59, 7.98, 7.41], [-3.19, 6.38, 7.21], [-3.19, 6.38, 9.57], [-1.59, 7.98, 9.55], [-1.6, 7.98, 11.82], [-3.19, 6.38, 11.82], [-3.2, 6.39, 14.11], [-1.6, 7.98, 14.05], [-1.61, 7.98, 16.32], [-3.18, 6.4, 16.43], [-3.13, 6.41, 18.74], [-1.54, 8.02, 18.6], [-1.59, 11.17, 7.41], [-3.19, 9.58, 7.21], [-3.19, 9.57, 9.57], [-1.59, 11.17, 9.55], [-1.6, 11.17, 11.82], [-3.19, 9.58, 11.82], [-3.2, 9.57, 14.1], [-1.6, 11.17, 14.02], [-1.6, 11.17, 16.26], [-3.19, 9.58, 16.41], [-3.15, 9.61, 18.63], [-1.52, 11.18, 18.47], [-1.59, 14.36, 7.41], [-3.19, 12.77, 7.21], [-3.19, 12.77, 9.57], [-1.59, 14.36, 9.55], [-1.6, 14.36, 11.82], [-3.19, 12.77, 11.82], [-3.2, 12.78, 14.1], [-1.6, 14.37, 14.07], [-1.6, 14.4, 16.35], [-3.18, 12.76, 16.4], [-3.16, 12.7, 18.59], [-1.59, 14.34, 18.68], [-4.78, 11.17, 7.41], [-6.38, 9.58, 7.21], [-6.38, 9.57, 9.57], [-4.78, 11.17, 9.55], [-4.79, 11.17, 11.82], [0.0, 0.0, 11.82], [0.0, 19.14, 14.1], [-4.79, 11.17, 14.03], [-4.79, 11.16, 16.29], [6.38, 9.57, 16.43], [-0.02, 0.05, 18.66], [-4.77, 11.15, 18.45], [1.6, 4.79, 7.41], [0.01, 3.19, 7.21], [0.0, 3.19, 9.57], [1.6, 4.79, 9.55], [1.6, 4.79, 11.82], [-0.0, 3.19, 11.82], [-0.0, 3.19, 14.1], [1.6, 4.79, 14.07], [1.6, 4.76, 16.34], [-0.01, 3.18, 16.42], [-0.02, 3.13, 18.63], [1.57, 4.74, 18.68], [1.6, 7.98, 7.41], [0.01, 6.38, 7.21], [0.0, 6.38, 9.57], [1.6, 7.98, 9.55], [1.6, 7.98, 11.82], [-0.0, 6.38, 11.82], [-0.0, 6.38, 14.1], [1.6, 7.98, 14.03], [1.61, 7.97, 16.28], [0.0, 6.38, 16.37], [0.01, 6.37, 18.46], [1.57, 7.99, 18.49], [1.6, 11.17, 7.41], [0.01, 9.58, 7.21], [0.0, 9.57, 9.57], [1.6, 11.17, 9.55], [1.6, 11.17, 11.82], [0.0, 9.58, 11.82], [-0.01, 9.57, 14.07], [1.6, 11.18, 14.0], [1.6, 11.17, 16.21], [0.0, 9.57, 16.37], [0.04, 9.61, 18.55], [1.57, 11.19, 18.35], [1.6, 14.36, 7.41], [0.01, 12.77, 7.21], [0.0, 12.77, 9.57], [1.6, 14.36, 9.55], [1.6, 14.36, 11.82], [-0.0, 12.77, 11.82], [-0.0, 12.79, 14.08], [1.6, 14.37, 14.07], [1.6, 14.42, 16.35], [0.0, 12.79, 16.34], [0.03, 12.74, 18.45], [1.6, 14.37, 18.69], [-4.78, 7.98, 7.41], [0.01, 15.96, 7.21], [0.0, 15.96, 9.57], [-4.78, 7.98, 9.55], [-4.79, 7.98, 11.82], [-0.0, 15.96, 11.82], [0.0, 15.97, 14.12], [-4.79, 7.98, 14.09], [-4.79, 7.98, 16.38], [-0.0, 15.98, 16.43], [-0.02, 15.98, 18.75], [-4.77, 8.02, 18.75], [4.79, 7.98, 7.41], [3.2, 6.38, 7.21], [3.19, 6.38, 9.57], [4.79, 7.98, 9.55], [4.79, 7.98, 11.82], [3.19, 6.38, 11.82], [3.2, 6.38, 14.1], [4.79, 7.98, 14.07], [4.78, 7.97, 16.35], [3.18, 6.38, 16.4], [3.13, 6.39, 18.7], [4.74, 8.03, 18.67], [4.79, 11.17, 7.41], [3.2, 9.58, 7.21], [3.19, 9.57, 9.57], [4.79, 11.17, 9.55], [4.79, 11.17, 11.82], [3.19, 9.58, 11.82], [3.2, 9.57, 14.08], [4.79, 11.17, 14.03], [4.79, 11.16, 16.29], [3.19, 9.57, 16.39], [3.14, 9.61, 18.6], [4.73, 11.15, 18.49], [-1.59, 4.79, 7.41], [3.2, 12.77, 7.21], [3.19, 12.77, 9.57], [-1.59, 4.79, 9.55], [-1.6, 4.79, 11.82], [3.19, 12.77, 11.82], [3.2, 12.78, 14.09], [-1.6, 4.79, 14.07], [-1.61, 4.79, 16.35], [3.18, 12.78, 16.37], [3.15, 12.72, 18.52], [-1.59, 4.75, 18.69], [-0.26, 16.28, 31.19], [-0.26, 18.43, 30.43], [-0.26, 12.36, 30.25], [1.87, 15.37, 30.58], [-4.51, 8.04, 29.81], [-0.25, 18.72, 28.2], [1.87, 11.45, 27.53], [-0.26, 14.47, 27.8], [-4.51, 8.33, 27.37], [-0.25, 10.56, 26.78], [1.89, 11.96, 25.26], [1.87, 14.27, 24.73], [-0.23, 17.37, 24.65], [-0.24, 11.09, 24.49], [-0.24, 13.38, 23.94], [1.83, 14.8, 22.42], [-4.63, 7.56, 21.81], [-0.04, 1.44, 21.47], [-0.27, 13.93, 21.74], [-0.19, 16.15, 20.82], [-2.38, 6.7, 31.19], [-2.38, 8.85, 30.43], [4.0, 12.36, 30.25], [-0.26, 5.8, 30.58], [-0.25, 8.04, 29.81], [-2.38, 9.15, 28.2], [-0.26, 1.88, 27.53], [-2.39, 4.9, 27.8], [-0.25, 8.33, 27.37], [4.0, 10.56, 26.78], [-0.27, 2.43, 25.26], [-0.25, 4.73, 24.7], [-2.42, 7.87, 24.56], [4.0, 11.14, 24.48], [-2.36, 3.88, 23.89], [-0.3, 5.45, 22.25], [-0.62, 7.71, 21.94], [-2.89, 10.96, 21.41], [-2.41, 4.45, 21.67], [-2.72, 6.65, 20.8], [1.87, 6.7, 31.19], [1.87, 8.85, 30.43], [-4.52, 12.36, 30.25], [-2.39, 15.37, 30.58], [4.0, 8.04, 29.81], [1.87, 9.15, 28.2], [-2.38, 11.45, 27.53], [1.87, 4.9, 27.8], [4.0, 8.33, 27.37], [-4.51, 10.56, 26.78], [-2.38, 11.96, 25.25], [-2.37, 14.28, 24.77], [1.82, 7.89, 24.42], [-4.53, 11.17, 24.49], [1.86, 3.93, 23.92], [-2.27, 14.83, 22.51], [4.22, 7.62, 21.92], [1.91, 10.85, 21.34], [1.92, 4.63, 21.7], [2.68, 6.58, 20.66]], "relaxed_positions_A": [[-1.59, 7.98, 7.41], [-3.19, 6.38, 7.21], [-3.19, 6.38, 9.57], [-1.59, 7.98, 9.55], [-1.6, 7.98, 11.82], [-3.19, 6.38, 11.82], [-3.2, 6.39, 14.14], [-1.6, 7.97, 14.03], [-1.61, 7.98, 16.3], [-3.19, 6.39, 16.44], [-3.14, 6.41, 18.72], [-1.56, 8.0, 18.57], [-1.59, 11.17, 7.41], [-3.19, 9.58, 7.21], [-3.19, 9.57, 9.57], [-1.59, 11.17, 9.55], [-1.6, 11.17, 11.82], [-3.19, 9.58, 11.82], [-3.19, 9.57, 14.12], [-1.6, 11.17, 14.0], [-1.61, 11.17, 16.26], [-3.2, 9.57, 16.41], [-3.16, 9.61, 18.6], [-1.54, 11.17, 18.44], [-1.59, 14.36, 7.41], [-3.19, 12.77, 7.21], [-3.19, 12.77, 9.57], [-1.59, 14.36, 9.55], [-1.6, 14.36, 11.82], [-3.19, 12.77, 11.82], [-3.2, 12.77, 14.12], [-1.6, 14.37, 14.04], [-1.6, 14.39, 16.32], [-3.19, 12.77, 16.39], [-3.17, 12.7, 18.56], [-1.6, 14.35, 18.66], [-4.78, 11.17, 7.41], [-6.38, 9.58, 7.21], [-6.38, 9.57, 9.57], [-4.78, 11.17, 9.55], [-4.79, 11.17, 11.82], [0.0, 0.0, 11.82], [-0.0, 19.15, 14.13], [-4.79, 11.17, 14.03], [-4.8, 11.16, 16.3], [6.38, 9.56, 16.43], [-0.02, 0.05, 18.63], [-4.78, 11.16, 18.49], [1.6, 4.79, 7.41], [0.01, 3.19, 7.21], [0.0, 3.19, 9.57], [1.6, 4.79, 9.55], [1.6, 4.79, 11.82], [0.0, 3.19, 11.82], [-0.0, 3.18, 14.12], [1.59, 4.79, 14.04], [1.6, 4.76, 16.32], [-0.01, 3.19, 16.41], [-0.02, 3.13, 18.59], [1.58, 4.73, 18.68], [1.6, 7.98, 7.41], [0.01, 6.38, 7.21], [0.0, 6.38, 9.57], [1.6, 7.98, 9.55], [1.6, 7.98, 11.82], [0.0, 6.38, 11.82], [-0.01, 6.38, 14.14], [1.6, 7.97, 14.02], [1.6, 7.97, 16.27], [-0.01, 6.38, 16.38], [0.0, 6.37, 18.47], [1.56, 7.99, 18.5], [1.6, 11.17, 7.41], [0.01, 9.58, 7.21], [0.0, 9.57, 9.57], [1.6, 11.17, 9.55], [1.6, 11.17, 11.82], [0.0, 9.58, 11.82], [-0.0, 9.57, 14.09], [1.6, 11.18, 13.99], [1.59, 11.17, 16.23], [-0.01, 9.56, 16.38], [0.01, 9.6, 18.51], [1.55, 11.18, 18.4], [1.6, 14.36, 7.41], [0.01, 12.77, 7.21], [0.0, 12.77, 9.57], [1.6, 14.36, 9.55], [1.6, 14.36, 11.82], [0.0, 12.77, 11.82], [-0.0, 12.78, 14.11], [1.59, 14.37, 14.04], [1.59, 14.41, 16.33], [-0.01, 12.79, 16.36], [0.0, 12.72, 18.44], [1.59, 14.38, 18.66], [-4.78, 7.98, 7.41], [0.01, 15.96, 7.21], [0.0, 15.96, 9.57], [-4.78, 7.98, 9.55], [-4.79, 7.98, 11.82], [0.0, 15.96, 11.82], [-0.0, 15.97, 14.14], [-4.79, 7.98, 14.05], [-4.79, 7.97, 16.35], [-0.01, 15.97, 16.45], [-0.02, 15.99, 18.74], [-4.77, 8.0, 18.72], [4.79, 7.98, 7.41], [3.2, 6.38, 7.21], [3.19, 6.38, 9.57], [4.79, 7.98, 9.55], [4.79, 7.98, 11.82], [3.19, 6.38, 11.82], [3.2, 6.38, 14.12], [4.79, 7.98, 14.04], [4.78, 7.97, 16.32], [3.18, 6.38, 16.41], [3.13, 6.39, 18.69], [4.74, 8.0, 18.65], [4.79, 11.17, 7.41], [3.2, 9.58, 7.21], [3.19, 9.57, 9.57], [4.79, 11.17, 9.55], [4.79, 11.17, 11.82], [3.19, 9.58, 11.82], [3.19, 9.57, 14.11], [4.78, 11.17, 14.02], [4.79, 11.16, 16.28], [3.19, 9.57, 16.39], [3.14, 9.6, 18.56], [4.74, 11.16, 18.47], [-1.59, 4.79, 7.41], [3.2, 12.77, 7.21], [3.19, 12.77, 9.57], [-1.59, 4.79, 9.55], [-1.6, 4.79, 11.82], [3.19, 12.77, 11.82], [3.19, 12.77, 14.12], [-1.6, 4.79, 14.04], [-1.62, 4.77, 16.33], [3.18, 12.77, 16.37], [3.14, 12.7, 18.52], [-1.61, 4.75, 18.68], [-0.22, 16.26, 31.16], [-0.22, 18.41, 30.4], [-0.23, 12.34, 30.23], [1.9, 15.36, 30.56], [-4.48, 8.02, 29.78], [-0.22, 18.7, 28.17], [1.91, 11.43, 27.5], [-0.23, 14.45, 27.77], [-4.48, 8.31, 27.34], [-0.22, 10.54, 26.75], [1.92, 11.95, 25.21], [1.91, 14.29, 24.76], [-0.19, 17.29, 24.68], [-0.21, 11.09, 24.46], [-0.2, 13.39, 23.94], [1.86, 14.81, 22.43], [-4.6, 7.58, 21.84], [-0.15, 1.39, 21.49], [-0.24, 13.94, 21.75], [-0.15, 16.17, 20.81], [-2.35, 6.68, 31.16], [-2.35, 8.83, 30.4], [4.03, 12.34, 30.23], [-0.22, 5.78, 30.56], [-0.22, 8.02, 29.78], [-2.35, 9.13, 28.17], [-0.22, 1.86, 27.5], [-2.35, 4.88, 27.77], [-0.22, 8.31, 27.34], [4.04, 10.54, 26.75], [-0.22, 2.42, 25.23], [-0.21, 4.75, 24.74], [-2.41, 7.82, 24.57], [4.05, 11.13, 24.46], [-2.31, 3.9, 23.9], [-0.26, 5.49, 22.25], [-0.59, 7.72, 21.95], [-2.65, 10.94, 21.43], [-2.38, 4.45, 21.69], [-2.73, 6.65, 20.77], [1.91, 6.68, 31.16], [1.91, 8.83, 30.4], [-4.48, 12.34, 30.23], [-2.35, 15.36, 30.56], [4.04, 8.02, 29.78], [1.91, 9.13, 28.17], [-2.35, 11.43, 27.5], [1.9, 4.88, 27.77], [4.04, 8.31, 27.34], [-4.47, 10.54, 26.75], [-2.35, 11.95, 25.21], [-2.34, 14.3, 24.79], [1.86, 7.85, 24.47], [-4.49, 11.16, 24.45], [1.88, 3.93, 23.9], [-2.25, 14.84, 22.51], [4.22, 7.65, 21.93], [2.26, 10.87, 21.37], [1.96, 4.61, 21.69], [2.71, 6.58, 20.65]], "largest_force_eV_per_A": 0.074}, "notes_on_the_results": {"warnings": ["In the joined cell, through much of the slab of La₂BiO₂, some distances between neighbours have changed by about 0.3 Å beyond any strain, so it may no longer have the structure that is named."]}, "run_times": ["structure search with the learned potential PET-MAD and D3 (204 atoms): 296 s on 16 vCPUs (Intel Xeon).", "r²SCAN+rVV10 relaxation of a slab in our DFT code, 3 runs (60 to 204 atoms): 165 to 1,850 s each on 16 vCPUs (Intel Xeon).", "r²SCAN+rVV10 single point of a slab in our DFT code (204 atoms): 985 s on 60 vCPUs (Intel Xeon).", "r²SCAN+rVV10 single point of a slab in our DFT code, 2 runs (60 to 144 atoms): 219 to 359 s each on 16 vCPUs (Intel Xeon)."]}